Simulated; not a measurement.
{"formula": "PaVO5", "space_group": "C2/c", "property": "spin–orbit splittings at the band edges", "method": {"name": "r²SCAN with spin–orbit coupling", "program": "dft", "known_error": "In our tests on 11 semiconductors with no atom heavier than tellurium, r²SCAN's split-off energies were typically 5% under the measured ones (in Carrier and Wei, arXiv:cond-mat/0403409), while its gaps are usually too narrow, and its spin splittings have had only one test against measurement (Sakano et al., arXiv:1205.3005)."}, "notes": ["The bands, and so the gap, were made self-consistent with spin–orbit coupling, with no atom moved.", "The crystal has an inversion, which with time reversal keeps every level twofold, so no band's spins are split.", "Coordinates of k are in the reciprocal axes of the conventional cell.", "The remaining notes are on the crystal's structure and ground state.", "Few compounds of Pa have been made, so a missing competing phase is likelier than usual.", "Where empty 5f levels set the gap, that in r²SCAN can be far narrower than a hybrid functional's, and we haven't tested it against measurement.", "With spin–orbit coupling a gap in r²SCAN is usually too narrow, so it needn't be nearer the real one than the gap without."], "values": {"r²SCAN_gap_without_the_coupling_eV": 3.2, "r²SCAN_gap_with_the_coupling_eV": 3.05, "valence_top_at": "zone-boundary point k = (0, 1, 0)", "conduction_bottom_at": "zone-boundary point k = (0, 1, 0)", "valence_spin_splitting_meV": 0, "valence_spin_splitting_coefficient_α_eV_Å": 0, "conduction_spin_splitting_meV": 0, "conduction_spin_splitting_coefficient_α_eV_Å": 0}, "structure": {"cell": {"a": 8.331, "b": 8.131, "c": 8.102, "beta": 119.58}, "sites": [["Pa", "4a", 0, 0, 0], ["V", "4e", 0, 0.3841, 0.25], ["O", "4e", 0, 0.9343, 0.25], ["O", "8f", -0.0077, 0.2612, 0.0749], ["O", "8f", 0.1951, 0.5015, 0.343]], "relaxed_in": "r²SCAN", "starting_structure": "a calculated one from the Alexandria database"}, "ground_state": {"method": "r²SCAN", "program": "dft", "energy_above_hull_meV_per_atom": 0, "magnetic_order": "none"}, "notes_on_the_results": {"notes": ["Without the coupling, neither edge is a threefold level that lies clear of the other bands, so no split-off energy is given."]}, "run_times": {"this_property": ["r²SCAN+SOC single point with band energies (14 atoms, 36 k-points, with a search for the band edges over many further k-points): 15 s on 16 vCPUs (Intel Xeon)."]}}